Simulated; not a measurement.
{"formula": "NiAuSe2", "space_group": "P2_1/m", "property": "band gap", "method": {"name": "HSE06, without phonons or spin–orbit coupling", "program": "dft", "known_error": "In our tests HSE06 left no gap in two magnets that are measured to have one of about 1 eV or more."}, "notes": ["The calculation keeps the crystal's symmetry, so it could miss a gap that needs orbitals or charges to order, or atoms to pair.", "The remaining notes are on the crystal's structure and ground state.", "Without a U, r²SCAN can turn an insulating sulfide or selenide with moments into a metal, as r²SCAN did GaV₄S₈ in our tests, though most such metals had no gap in HSE06 either.", "r²SCAN can give a metal moments that are too large, or that the real one lacks, and can choose the wrong order."], "values": {"band_gap_eV": 0.0, "sizes_of_the_largest_moments_within_atomic_spheres_μB": {"Ni": 1.16}}, "structure": {"cell": {"a": 6.207, "b": 3.582, "c": 7.655, "beta": 105.69}, "sites": [["Ni", "2e", 0.2494, 0.25, 0.0037], ["Au", "2e", 0.7847, 0.25, 0.4978], ["Se", "2e", 0.6441, 0.25, 0.1696], ["Se", "2e", 0.8628, 0.25, 0.8258]], "relaxed_in": "r²SCAN", "starting_structure": "a calculated one from the Alexandria database"}, "ground_state": {"method": "r²SCAN", "program": "dft", "energy_above_hull_meV_per_atom": 23, "band_gap_eV": 0.0, "band_gap_with_spin_orbit_eV": 0.0, "magnetic_order": "antiferromagnetic"}, "run_times": {"this_property": ["HSE06 single point with band energies, 2 runs (16 atoms, 70 k-points, bands at 8 k-points, spin-polarised): 2.3 to 2.7 min each on 32 vCPUs (Intel Xeon).", "PBEsol+U single point, 6 runs (16 atoms, 8 k-points, spin-polarised): 9 to 37 s each on 4 vCPUs (Intel Xeon), summing to 2.0 min.", "PBEsol+U search for the lowest filling of the orbitals (16 atoms, 8 k-points, spin-polarised, light settings): 24 s on 4 vCPUs (Intel Xeon).", "Together these used 2.8 vCPU-hours."]}}